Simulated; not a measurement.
{"molecule": "FeF2(CO)2", "what": "The cross section and rate for the ionisation of dicarbonyldifluoroiron by electrons, with its polarisability, in the gas", "formula": "C2F2FeO2", "ligands": {"CO": "carbonyl"}, "about": "Each species is calculated as one molecule in vacuum, in its lowest form found. Molecules are chosen to fill series, and some have never been made.", "series": ["The ions of Fe(CO)2X2, in the gas", "The ions of FeFₙ(CO)2, in the gas", "The ions of FeF2(CO)ₙ, in the gas"], "method": {"structure": "The lowest form found of the neutral, a quintet, from starts that the learned potential OrbMol-v2 proposed. It was relaxed in ωB97X-D3(BJ), in PySCF.", "cross_section": "The binary-encounter-Bethe (BEB) model of Kim and Rudd (Phys. Rev. A 50, 3954), a formula with no fitted constant, on the binding and kinetic energies of Hartree–Fock orbitals from PySCF 2.15.1. Those are in def2-TZVP. The level with the largest share (99%) of the orbital that ωB97X-D3(BJ)'s ion lacks is moved to ωB97M-V's vertical ionisation energy, as is any that lies above that, and the others keep Hartree–Fock's energies, which are often too deep. The rates depend strongly on those levels, so they're rougher than the peak. It's the total over all the ions that a collision gives, but leaves out excitation followed by autoionisation. Orbitals of like energies are listed together. Atoms beyond Ne have that basis uncontracted, and SBKJC core potentials, after Huo and Kim (Chem. Phys. Lett. 319, 576). Ionisation from those cores is left out.", "on_G₀W₀'s_levels": "The same sum, on ωB97X-D3(BJ)'s orbitals in that basis, with their binding energies from PySCF's G₀W₀ (density-fitted, by analytic continuation), and with no level moved. Each estimates a band of the photoelectron spectrum, without spin–orbit coupling, though beyond about 20 eV a real band often breaks up into satellites. Levels that DFT puts deeper than 40 eV only keep DFT's energies, and are marked so. A level's make-up is Löwdin's, in the free atoms' orbitals. Each spin has levels of its own, which only roughly stand for the ion's multiplets.", "dipole_and_polarisability": "ωB97M-V without its VV10 term, in PySCF, with all electrons in x2c-TZVPPall and diffuse functions. The polarisability is the electronic part alone, from the dipole in small static fields."}, "checks_against_measurements": ["On 1 measured peak cross section of a transition metal's compound, BEB on Hartree–Fock's levels is off by 0.30 Å² (2.0%), but that is too few to judge. BEB on G₀W₀'s levels is off by 9.7%.", "The rates, and the cross sections away from the peak, aren't checked.", "On 23 measured first photoelectron bands of transition metals' compounds (mostly closed shells), G₀W₀ is off by a mean of 0.25 eV (2.6%) and at most 0.7 eV, which passes the limit of 5% that was set beforehand. Their deeper levels aren't checked.", "On 16 measured polarisabilities (of hydrides, halides, three metallocenes and OsO4), ωB97M-V is off by a mean of 0.31 Å³ (3.6%), which passes the limit of 6% that was set beforehand, as do its trends. It had no case like this one, so this counts as unchecked."], "vertical_ionisation_energy_eV": {"ωB97M-V": 9.52, "PBE0-D3(BJ)": 9.38, "r²SCAN-D4": 9.24, "B2GP-PLYP-D3(BJ)": 9.41, "CCSD(T)": 9.23}, "Hartree–Fock_orbitals_[binding_eV,kinetic_eV,electrons]": [[12.0, 163.1, 1, "moved to the ionisation energy"], [13.6, 126.5, 1], [14.3, 113.6, 1], [14.7, 104.7, 2], [14.9, 79.2, 4], [15.4, 88.0, 2], [15.6, 82.1, 1], [16.2, 80.9, 1], [16.5, 102.2, 1], [16.9, 174.2, 1], [17.9, 45.8, 1], [18.8, 43.6, 1], [18.9, 62.6, 1], [18.9, 69.9, 1], [18.9, 82.4, 1], [19.1, 54.6, 6], [19.6, 154.4, 2], [19.9, 124.6, 1], [20.5, 145.8, 1], [23.5, 72.0, 4], [39.8, 105.4, 4], [43.1, 79.0, 4], [67.5, 101.7, 1], [69.3, 102.5, 2], [80.8, 105.0, 2], [82.8, 106.2, 1], [110.1, 55.7, 1], [120.9, 56.8, 1], [311.0, 436.2, 4], [564.0, 794.4, 4], [712.6, 1013.4, 4]], "BEB_cross_section_Å²": {"10 eV": 0.00995, "12 eV": 0.0547, "15 eV": 0.159, "20 eV": 1.19, "30 eV": 4.08, "50 eV": 7.33, "70 eV": 8.74, "100 eV": 9.45, "200 eV": 8.82, "500 eV": 5.94, "1000 eV": 3.83}, "its_peak": {"eV": 116, "Å²": 9.52}, "BEB_rate_coefficient_for_Maxwellian_electrons_m³_per_s": {"kT = 2 eV": {"value": 4.3e-17, "with_the_methods'_highest_and_lowest_ionisation_energies": [4.3e-17, 4.8e-17]}, "kT = 3 eV": {"value": 5e-16, "with_the_methods'_highest_and_lowest_ionisation_energies": [5e-16, 5.2e-16]}, "kT = 5 eV": {"value": 5e-15, "with_the_methods'_highest_and_lowest_ionisation_energies": [5e-15, 5.1e-15]}, "kT = 10 eV": {"value": 3.9e-14, "with_the_methods'_highest_and_lowest_ionisation_energies": [3.9e-14, 3.9e-14]}}, "on_G₀W₀'s_levels": {"G₀W₀_levels_[binding_eV,kinetic_eV,electrons,make-up]": [[8.9, 159.0, 1, "88% Fe 3d"], [10.6, 153.1, 1, "43% F 2p, 41% Fe 3d"], [11.5, 144.9, 1, "63% F 2p, 36% Fe 3d"], [11.8, 141.1, 1, "67% F 2p, 32% Fe 3d"], [11.9, 156.2, 2, "59% Fe 3d, 29% F 2p"], [13.0, 81.0, 3, "95% F 2p"], [13.2, 81.1, 1, "91% F 2p"], [13.6, 106.7, 2, "68% F 2p, 26% Fe 3d"], [13.7, 85.7, 2, "94% F 2p"], [14.4, 86.8, 1, "83% F 2p"], [14.8, 143.3, 2, "63% Fe 3d, 35% F 2p"], [15.8, 123.9, 1, "52% F 2p, 41% Fe 3d"], [16.1, 48.2, 1, "45% C 2s, 32% C 2p"], [16.6, 73.9, 1, "32% C 2s, 25% Fe 3d"], [17.0, 44.3, 1, "33% C 2s, 32% C 2p"], [17.2, 54.5, 1, "30% C 2p, 29% C 2s"], [18.1, 55.7, 8, "69% O 2p, 27% C 2p"], [21.0, 71.9, 4, "58% O 2p, 20% O 2s"], [34.2, 106.9, 4, "94% F 2s"], [37.2, 80.2, 4, "57% O 2s"], [62.0, 102.4, 3, "100% Fe 3p", "DFT's"], [67.6, 104.7, 3, "100% Fe 3p", "DFT's"], [97.5, 55.6, 1, "99% Fe 3s", "DFT's"], [102.7, 56.4, 1, "99% Fe 3s", "DFT's"], [284.4, 435.4, 4, "99% C 1s", "DFT's"], [527.2, 793.7, 4, "100% O 1s", "DFT's"], [671.6, 1012.9, 4, "100% F 1s", "DFT's"]], "BEB_cross_section_Å²": {"10 eV": 0.0275, "12 eV": 0.12, "15 eV": 0.679, "20 eV": 2.39, "30 eV": 5.88, "50 eV": 9.54, "70 eV": 11.0, "100 eV": 11.7, "200 eV": 10.7, "500 eV": 7.09, "1000 eV": 4.54}, "its_peak": {"eV": 109, "Å²": 11.7}, "BEB_rate_coefficient_for_Maxwellian_electrons_m³_per_s": {"kT = 2 eV": 1.1e-16, "kT = 3 eV": 1.1e-15, "kT = 5 eV": 8.9e-15, "kT = 10 eV": 5.8e-14}, "agreement": "Its first level, at 8.91 eV, is 6% below ωB97M-V's vertical ionisation energy. Its peak is 23% above that on Hartree–Fock's levels, and its rate at kT = 3 eV is 120% above theirs."}, "in_ωB97M-V": {"dipole_moment_D": 3.61, "mean_polarisability_Å³": 7.91}, "atoms_in_ωB97X-D3(BJ)_Å": "Fe 0.000 0.000 0.000; F 0.320 -1.690 0.548; F -0.082 1.179 -1.365; C 1.265 1.137 1.365; O 1.984 1.713 2.002; C -1.946 0.323 0.929; O -2.982 0.429 1.344", "run_times": ["ωB97X-D3(BJ) relaxations of a neutral species, with its vibrations, and its single points in four functionals and with spin–orbit coupling, and its ions at that structure, its Hartree–Fock orbitals and its dipole in small fields, in PySCF (7 atoms): 1,201 s on 8 vCPUs (AMD EPYC).", "ωB97X-D3(BJ) single points of a neutral and its cation, with the neutral's Hartree–Fock orbitals and G0W0 levels, in PySCF (7 atoms): 157 s on 4 vCPUs (Intel Xeon)."]}